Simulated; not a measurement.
{"formula": "Fe4S5", "space_group": "P4/n", "property": "relaxed structure and formation energy", "method": {"name": "r²SCAN+rVV10", "program": "dft", "known_error": "On layered crystals in our tests, it missed measured formation enthalpies by 0.08 eV per atom and volumes by 1.9% on average. Its competing phases and elements may have used one too. Put on one zero, their energies agreed within 0.13 meV per atom in nine of ten, but about one magnetic run in fifty ended in another state."}, "notes": ["A learned potential took the relaxation's first steps, and DFT finished it. No distortion of lower symmetry was looked for, except any that an order of spins or orbitals brings, so the crystal may be unstable against one.", "The hull is built from a list of measured and predicted phases of these elements, in the same method. Most of those were relaxed by a learned potential and then loosely by DFT, which in a few left the potential's cell as it was.", "In our tests the cohesive energies of 22 transition metals missed by 0.4 eV per atom on average, and a compound carries its elements' errors in proportion.", "A label such as S1 counts that element's sites, in the structure's order.", "Its gap is called direct or indirect in the zone of the magnetic cell, which is twice as large as the crystal's primitive cell and folds its bands.", "r²SCAN's large moments can open a gap in a chalcogenide or pnictide of Fe, Co or Ni that is really a metal, as FeSe is, though a real gap may also be over twice as wide.", "r²SCAN+rVV10 can choose the wrong magnetic order, or give one to a crystal that really has none."], "caution": "Some of these results are doubtful; see the notes after them.", "structure": {"origin_choice": 2, "cell": {"a": 8.296, "c": 5.254}, "sites": [["Fe", "8g", 0.0406, 0.1562, 0.0148], ["S", "2c", 0.25, 0.25, 0.7689], ["S", "8g", 0.0449, 0.6356, 0.7435]], "relaxed_in": "r²SCAN+rVV10", "before_relaxation": {"source": "a calculated one from the Alexandria database", "space_group": "P4/n", "origin_choice": 2, "cell": {"a": 7.92, "c": 5.683}, "sites": [["Fe", "8g", 0.0419, 0.1528, 0.0156], ["S", "2c", 0.25, 0.25, 0.7975], ["S", "8g", 0.0474, 0.6386, 0.7678]]}}, "values": {"formation_energy_eV_per_atom": -0.541, "energy_above_hull_meV_per_atom": 7, "cohesive_energy_eV_per_atom": 4.44, "band_gap_eV": 0.93, "gap_is_direct": true, "least_direct_gap_eV": 0.93, "density_g_per_cm3": 3.52, "volume_Å3_per_atom": 20.09, "magnetic_order": "antiferromagnetic", "kind_of_order_is_decided_in_this_method": true, "net_moment_μB_per_formula_unit": 0.0, "dimensions_of_bonding": 2, "is_polar": false, "nearest_neighbours_Å": {"Fe–S": 2.24}, "neighbours": {"Fe": "4 S (2 at 2.24, 1 at 2.26 and 1 at 2.30 Å) and 3 Fe (1 at 2.68 and 2 at 2.69 Å) [FeS₄ tetrahedron, angles 106 to 118°]", "S1": "4 Fe at 2.30 Å", "S2": "3 Fe (2 at 2.24 and 1 at 2.26 Å)"}, "lowest_mixture_of_other_formulas": [{"formula": "Fe3S4", "space_group": "Fd-3m", "share_of_atoms": 0.778, "formation_energy_eV_per_atom": -0.552, "structure_is_from": "the Materials Project"}, {"formula": "FeS", "space_group": "P4/nmm", "share_of_atoms": 0.222, "formation_energy_eV_per_atom": -0.532, "structure_is_from": "the Materials Project"}], "energy_above_that_mixture_meV_per_atom": 7}, "notes_on_the_results": {"notes": ["Through its 4 S, Fe shares edges with 3 Fe, and corners with 3 Fe (Fe–S–Fe 106 to 112°).", "The strongest bonds, judged by their lengths, form layers, and the shortest contact between those is S–S at 3.49 Å.", "The formation energy is relative to ferromagnetic bcc Fe and orthorhombic S₈.", "Only estimates put some other structures of this formula higher, so one may still be lower. They rest on stored DFT results in the DFT code's r²SCAN, shifted by a fit to the scale of the DFT code's r²SCAN+rVV10. Only the shift depends on structures that a learned potential relaxed.", "In its magnetic order, a distortion strains the crystal by up to 1.6% and shifts atoms by up to 0.05 Å, which is averaged out in the structure that is given. Before that averaging, half of Fe has 4 S at 2.21 to 2.29 Å and half has 4 S at 2.22 to 2.31 Å."]}, "run_times": {"relaxation_and_ground_state": ["The learned potential PET-OMat, first guess at the structure, which DFT may not use (18 atoms): 9 s on 4 vCPUs (Intel Xeon).", "r²SCAN+rVV10 single point, 3 runs (18 atoms, 24 k-points, spin-polarised): 21 to 25 s each on 4 vCPUs (AMD EPYC), summing to 68 s.", "r²SCAN+rVV10 single point, 42 runs (light settings): from 8 s (18 atoms, 144 k-points) to 59 s (18 atoms, 144 k-points, spin-polarised) on 16 vCPUs (AMD EPYC), summing to 16 min.", "r²SCAN+rVV10 relaxation, 21 runs: from 10 s (18 atoms, 128 k-points, 2 steps) to 2.1 min (36 atoms, 72 k-points, spin-polarised, 14 steps) on 16 vCPUs (AMD EPYC), summing to 14 min.", "r²SCAN+rVV10 single point, 11 runs (18 atoms, spin-polarised, light settings): from 31 s (128 k-points) to 12 min (144 k-points) on 16 vCPUs (AMD EPYC), summing to 94 min.", "r²SCAN+rVV10 relaxation, 3 runs (18 atoms, spin-polarised): from 78 s (250 k-points, 2 steps) to 44 min (128 k-points, 13 steps) on 16 vCPUs (AMD EPYC), summing to 50 min.", "r²SCAN+rVV10 relaxation (18 atoms, 128 k-points, spin-polarised, 10 steps): 11 min on 32 vCPUs (AMD EPYC).", "r²SCAN+rVV10 relaxation, with its SCF unconverged (18 atoms, 128 k-points, spin-polarised): 4.0 min on 16 vCPUs (AMD EPYC).", "r²SCAN+rVV10 single point with band energies, 3 runs (36 atoms, 60 k-points, spin-polarised): from 40 s (bands at 17 k-points) to 1.7 min (bands at 75 k-points) on 16 vCPUs (AMD EPYC), summing to 3.4 min.", "Together these used 54 vCPU-hours."]}}